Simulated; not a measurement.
{"formula": "K2Te", "space_group": "Fm-3m", "property": "point defect", "of": {"defect": "Br on Te's site"}, "method": {"name": "HSE06 supercell at one k-point, with the atoms held where r²SCAN+rVV10 left them after a search in PBEsol, and corrected for its size", "program": "VASP 6.6.1, with our DFT code for the band gap and the permittivities, and pydefect 0.10.1 for the correction"}, "notes": ["Charges from +1 to −1 were calculated, in a supercell of 48 atoms whose images lie 14.1 Å apart. There, at one mean-value k-point, away from Γ, VASP relaxed nine defect structures with PBEsol, and then, with r²SCAN+rVV10, the best at each charge that the defect held. A relaxation stops, often at its first step in the second functional, once it is predicted to gain under 4 meV more in the first or 8 meV in the second, and that gain is counted. One that runs out of steps may have up to 50 meV left. The size correction (after Kumagai and Oba) uses a static permittivity of 5.4.", "Only the nearest neighbours are listed, so longer bonds may be left out.", "The remaining notes are on the crystal's structure and ground state.", "The gap in r²SCAN+rVV10 is typically 20 to 30% too narrow, by our tests.", "With spin–orbit coupling a gap in r²SCAN+rVV10 is usually too narrow, so it needn't be nearer the real one than the gap without."], "caution": "Some of these results are doubtful; see the notes after them.", "values": {"host_band_gap_eV": 2.99, "stable_charges": [1, 0], "transition_levels": [{"charges": "+1/0", "above_valence_band_eV": null, "below_conduction_band_eV": null}]}, "structure": {"cell": {"a": 8.12}, "sites": [["K", "8c", 0.25, 0.25, 0.25], ["Te", "4a", 0, 0, 0]], "relaxed_in": "r²SCAN+rVV10", "starting_structure": "a measured one from the Crystallography Open Database"}, "ground_state": {"method": "r²SCAN+rVV10", "program": "our DFT code", "energy_above_hull_meV_per_atom": 0, "magnetic_order": "none"}, "notes_on_the_results": {"notes": ["VASP then ran HSE06 on two of the defect's structures and on the perfect cell, with the atoms held. Those are the states that were stable in r²SCAN or might become so, and the hybrid hasn't tested any other charge. The valence-band top is the perfect cell's highest level, moved by r²SCAN's step from its k-point to the true top, and the gap of 3.0 eV is HSE06's by our DFT code. These values leave out spin–orbit coupling, which narrows the ground state's gap by 0.21 eV.", "A carrier is widely spread in the hybrid. In so small a cell its exchange with itself and the size correction then make its level too deep, so that isn't settled.", "As the Fermi level rises through the gap, the defect's charge goes from +1 to 0. (+1/0) isn't settled, and came out 2.80 eV above the valence-band top and 0.19 eV below the conduction-band bottom. No negative state was found to be stable in the gap.", "Counting from the valence-band top, the study from r²SCAN+rVV10's energies, in the same gap, has (+1/0) shallow, about 0.14 eV from the conduction-band bottom by a hydrogen-like model.", "At a charge of +1, it has 8 K at 3.58 to 3.64 Å, where Te had 8 K at 3.52 Å. At a charge of 0, with one unpaired electron, it has 8 K at 3.59 Å, where Te had 8 K at 3.52 Å.", "At a charge of 0 a carrier has a wide orbital, which in so small a cell gains up to 0.06 eV too much by exchange with itself, so it may be bound that much less.", "At a charge of −1 the extra electrons spread widely from each of the search's usual starting structures that settled in PBEsol, whose conduction band lies too low. So three distorted starting structures were relaxed again at a k-point where that band lies 0.80 eV higher. None gave a settled structure with those electrons localised in the gap. A DX centre isn't ruled out.", "HSE06 often makes so wide a gap too narrow, by a few tenths of an eV or, in the widest, by over 2 eV, so levels may lie further from one edge or both than is given, and one just inside the true gap may be missed.", "Another form of this crystal is 1 meV per atom lower, so this one may be unstable to a distortion that this supercell can't hold."], "on_the_method": {"known_error": "Twenty donors' levels were 0.13 eV from measured ones on average, but the eight deeper than 0.1 eV were 0.3 off and the worst 1.2."}}, "run_times": {"this_property": ["Our DFT code, r²SCAN single point, 2 runs (3 atoms): 4 s (4×4×4 k-mesh) and 4 s (7×7×7 k-mesh) on 4 vCPUs (AMD EPYC).", "Our DFT code, r²SCAN single point with band energies, 2 runs (3 atoms, 4×4×4 k-mesh): 3 s (bands at 12 k-points) and 4 s (bands at 33 k-points) on 4 vCPUs (AMD EPYC).", "Our DFT code, HSE06 single point with band energies (3 atoms, 4×4×4 k-mesh, bands at 1 k-point): 10 s on 16 vCPUs (AMD EPYC).", "Our DFT code, r²SCAN single point with band energies (3 atoms, 5×5×5 k-mesh, bands at 4 k-points): 5 s on 4 vCPUs (AMD EPYC).", "Our DFT code, r²SCAN DFPT Γ-point phonons, permittivity and Born charges with their ground state (3 atoms, 5×5×5 k-mesh, further k-points of its own for the field's response): 17 s on 4 vCPUs (AMD EPYC).", "pydefect, finite-size charge corrections, 9 runs: 2 to 3 s each on 4 vCPUs, summing to 19 s.", "Its runs, timed or not, include those on the perfect crystal, and the semilocal search for the defect's structures."]}}